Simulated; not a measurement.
{"formula": "VNi9Ge2", "space_group": "P4/mmm", "property": "Bader charges", "method": {"name": "r²SCAN, with Bader's analysis of the density", "program": "our DFT code", "known_error": "In our tests on over 100 crystals, our DFT code's and VASP's mean charges of an element differed by 0.01 e in the median, and by about 0.3 e at most, in perchlorates, where our DFT code's match a calculation with all the electrons."}, "notes": ["Sites are numbered by element in the order of the structure's list, and are given only where an element's atoms differ by 0.05 e or more.", "A Bader charge is not an oxidation state: in a salt it's usually smaller, and in an alloy it also counts how the atoms share the space.", "Our own script averages the atoms' charges, and gives any maximum of the density on a bond between two like atoms of a non-metal or metalloid to those atoms.", "Electrons between the atoms, as in an electride, count as an atom's unless the density has a maximum there."], "structure": {"cell": {"a": 3.528, "c": 10.573}, "sites": [["V", "1a", 0, 0, 0], ["Ni", "1c", 0.5, 0.5, 0], ["Ni", "2e", 0, 0.5, 0.5], ["Ni", "2h", 0.5, 0.5, 0.3319], ["Ni", "4i", 0, 0.5, 0.1625], ["Ge", "2g", 0, 0, 0.3346]], "relaxed_in": "r²SCAN", "starting_structure": "a calculated one from the Alexandria database"}, "values": {"mean_charges_e": {"V": 1.17, "Ni": -0.17, "Ge": 0.18}, "charges_of_unlike_sites_e": {"Ni1": -0.34, "Ni2": -0.07, "Ni3": -0.08, "Ni4": -0.22}, "mean_basin_volumes_Å3": {"V": 9.0, "Ni": 10.9, "Ge": 12.5}}, "ground_state": {"method": "r²SCAN", "program": "our DFT code", "energy_above_hull_meV_per_atom": 3, "magnetic_order": "none"}, "run_times": {"this_property": ["Our DFT code, r²SCAN single point with Bader charges (12 atoms, 726 k-points): 39 s on 4 vCPUs (AMD EPYC)."]}}